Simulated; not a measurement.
{"formula": "MgS", "space_group": "Fm-3m", "property": "the optical frequencies, with the atoms that move in each", "method": {"name": "lattice dynamics at Γ, starting from the crystal as relaxed in r²SCANh", "program": "our DFT code", "run_in": "r²SCANh", "as_run": ["Our DFT code calculated the vibrations at Γ by perturbation theory in r²SCANh, for the relaxed crystal."], "in_general": "The harmonic frequencies at the zone centre of the primitive cell are calculated in the ground state's own method and magnetic order, for a metal or an insulator. They leave out the longitudinal shift, anharmonicity and the rest of the zone, so they can't show that a crystal is stable. Against 15 or more crystals' measurements, r²SCAN's and HSE06's highest frequency was typically 2 or 3% off, more if soft. Our DFT code gives the force constants, or VASP the forces on displaced atoms, from which our own scripts take them. The scripts impose the crystal's symmetry and the acoustic sum rule, and find the modes."}, "notes": ["Our DFT code calculated the vibrations at Γ by perturbation theory in r²SCANh, for the relaxed crystal."], "values": {"lowest_optical_vibration_at_Γ_in_cm⁻¹": 237, "highest_vibration_at_Γ_without_the_longitudinal_shift_in_cm⁻¹": 237}, "structure": {"cell": {"a": 5.198}, "sites": [["Mg", "4a", 0, 0, 0], ["S", "4b", 0.5, 0.5, 0.5]], "relaxed_in": "r²SCANh", "starting_structure": "a measured one from the Crystallography Open Database"}, "notes_on_the_results": {"notes": ["Optical vibrations at Γ in cm⁻¹: 237 (×3). Its kinetic energy is 57% Mg and 43% S. In a polar crystal these are the transverse frequencies.", "Each element's frequency in cm⁻¹, if one of its atoms moved in every primitive cell, all in step, with the other atoms held, as a root mean square over sites and directions: Mg 179 and S 156. That leaves out the forces between an atom and its own copies, the nearest 3.7 Å away, so an atom that moved alone could be far faster. The root mean square of all the frequencies at Γ, with the three acoustic ones as zero, is 168 cm⁻¹."]}, "run_times": {"this_calculation": ["Our DFT code, r²SCANh DFPT Γ-point phonons with their ground state (2 atoms, 6×6×6 k-mesh): 16 s on 16 vCPUs (Intel Xeon)."]}}